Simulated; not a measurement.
{"formula": "Ba3FeN3", "space_group": "P6_3/m", "property": "vacancy", "of": {"defect": "N vacancy", "charge": 0}, "method": {"name": "r²SCAN supercell, relaxed in a fixed cell", "program": "dft", "known_error": "In 25 pure metals the vacancy's energy was 0.3 eV from the measured one on average and up to 1.1 eV off, and five vacancies other than O's in compounds with a gap were 0.2 to 1.1 eV too low; no alloy or metallic compound was checked, and of magnetic compounds only two oxides, whose O vacancies were 0.3 and 0.9 eV too high."}, "notes": ["It is in an antiferromagnetic supercell of 84 atoms that repeats every 11.1 Å.", "In the compound the chemical potential of N is at most its element's, and wherever it is lower, the vacancy costs less by as much.", "Only the neutral defect was calculated, though in a crystal with a gap a charged one may cost less.", "The remaining notes are on the crystal's structure and ground state.", "r²SCAN can choose the wrong magnetic order, or give one to a crystal that really has none."], "caution": "The crystal's structure or ground state is in some doubt; see the notes after the results.", "values": {"formation_energy_with_its_atom_put_in_its_element_eV": 2.5, "the_same_with_no_atom_moved_eV": 2.66, "element_as": "N₂ molecules", "change_of_net_moment_muB": 1.0}, "structure": {"cell": {"a": 8.106, "c": 5.554}, "sites": [["Ba", "6h", 0.3634, 0.0836, 0.25], ["Fe", "2c", "1/3", "2/3", 0.25], ["N", "6h", 0.1293, 0.6822, 0.25]], "relaxed_in": "r²SCAN", "starting_structure": "a calculated one from the Materials Project"}, "ground_state": {"method": "r²SCAN", "program": "dft", "energy_above_hull_meV_per_atom": 0, "magnetic_order": "antiferromagnetic"}, "notes_on_the_results": {"notes": ["Relaxing moves the nearest atom, Fe, by 0.12 Å outwards.", "The crystal's gap in r²SCAN is 0.28 eV, and the vacancy leaves 1.0 empty states in it, about 0.2 eV above the valence band. Its filled levels lie in the valence band or near it, so any electrons that it frees lie that low, which doesn't rule out a deep donor.", "A learned potential (PET-OMat) gave DFT its first guess, and found no other low minimum by pushing the atoms around this vacancy.", "The remaining notes are on the crystal's structure and ground state.", "Calculated moments can open a gap as narrow as this crystal's in one that is really a metal, as r²SCAN's do in TaSe₂, though a real gap may also be wider."]}, "run_times": {"this_property": ["The learned potential PET-OMat, relaxations of a supercell with a vacancy (83 atoms, 1 defect position): 73 s on 16 vCPUs (AMD EPYC).", "r²SCAN relaxation in a fixed cell, 2 runs (2×2×2 k-mesh, spin-polarised): 2.2 min (84 atoms, 4 steps) and 3.0 min (83 atoms, 5 steps) on 16 vCPUs (AMD EPYC).", "r²SCAN single point, 4 runs (spin-polarised): from 15 s (14 atoms, 216 k-points) to 5.2 min (83 atoms, 36 k-points) on 16 vCPUs (AMD EPYC), summing to 8.8 min.", "r²SCAN single point (14 atoms, 48 k-points, spin-polarised): 19 s on 4 vCPUs (AMD EPYC).", "Together these used 4.1 vCPU-hours.", "Its runs, timed or not, include those on the perfect crystal, but not any shared ones behind its element's energy."]}}